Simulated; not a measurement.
{"formula": "Na3Np2PuSe6", "space_group": "C2/m", "property": "Bader charges", "method": {"name": "r²SCAN+rVV10, with Bader's analysis of the density", "program": "our DFT code", "known_error": "In our tests on over 100 crystals, our DFT code's and VASP's mean charges of an element differed by 0.01 e in the median, and by about 0.3 e at most, in perchlorates, where our DFT code's match a calculation with all the electrons."}, "notes": ["A Bader charge is not an oxidation state: in a salt it's usually smaller, and in an alloy it also counts how the atoms share the space.", "Our own script averages the atoms' charges, and gives any maximum of the density on a bond between two like atoms of a non-metal or metalloid to those atoms.", "The values leave out spin–orbit coupling.", "The remaining notes are on the crystal's structure and ground state.", "A partly filled 5f shell has several states in r²SCAN, and a calculation can end in one that is up to 0.1 eV per atom above the lowest, with another gap and another ranking of the magnetic orders.", "The ground state's moments on neptunium and plutonium are the spins alone, without the orbital moments that spin–orbit coupling brings. The real moments on neptunium and plutonium, and their order, may be quite different, or they may vanish.", "r²SCAN puts the filled 5f levels of neptunium and plutonium too high and the empty ones too low, so the real gap may be much wider than r²SCAN's.", "r²SCAN+rVV10 can choose the wrong magnetic order, or give one to a crystal that really has none."], "caution": "The crystal's structure or ground state is in some doubt; see the notes after the results.", "values": {"mean_charges_e": {"Na": 0.86, "Np": 1.79, "Pu": 1.69, "Se": -1.31}, "mean_basin_volumes_Å3": {"Na": 9.6, "Np": 22.0, "Pu": 21.6, "Se": 37.2}}, "structure": {"cell": {"a": 7.334, "b": 12.683, "c": 7.259, "beta": 109.71}, "sites": [["Na", "2a", 0, 0, 0], ["Na", "4g", 0, 0.333, 0], ["Np", "4h", 0, 0.1665, 0.5], ["Pu", "2d", 0, 0.5, 0.5], ["Se", "4i", 0.2462, 0, 0.7381], ["Se", "8j", 0.2453, 0.3336, 0.7375]], "relaxed_in": "r²SCAN+rVV10", "starting_structure": "a calculated one from the Alexandria database"}, "ground_state": {"method": "r²SCAN+rVV10", "program": "our DFT code", "energy_above_hull_meV_per_atom": 0, "magnetic_order": "ferromagnetic", "kind_of_order_is_decided_in_this_method": false}, "notes_on_the_results": {"notes": ["The remaining notes are on the crystal's structure and ground state.", "The magnetic order is undecided, since the lowest states are too close to rank with confidence."]}, "run_times": {"this_property": ["Our DFT code, r²SCAN+rVV10 single point with Bader charges (12 atoms, 150 k-points, spin-polarised): 3.8 min on 16 vCPUs (AMD EPYC)."]}}